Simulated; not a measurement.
{"formula": "MgHfRuIr", "space_group": "F-43m", "property": "relaxed structure and formation energy", "method": {"name": "r²SCAN", "program": "dft", "known_error": "On alloys and other crystals with few anions or none in our tests, it missed measured formation enthalpies by 0.05 eV per atom and volumes by 1.5% on average. Its competing phases and elements may have used any of our builds. Put on one zero, their energies agreed within 0.13 meV per atom in nine of ten, but about one magnetic run in fifty ended in another state."}, "notes": ["A learned potential took the relaxation's first steps, and DFT finished it. No distortion of lower symmetry was looked for, except any that an order of spins or orbitals brings, so the crystal may be unstable against one.", "The values with spin–orbit coupling rest on a further run, with no atom moved. All the others leave it out.", "The hull is built from a list of measured and predicted phases of these elements, in the same method. Most of those were relaxed by a learned potential and then loosely by DFT, which in a few left the potential's cell as it was.", "In our tests the cohesive energies of 22 transition metals missed by 0.4 eV per atom on average, and a compound carries its elements' errors in proportion.", "The states at the Fermi level are averaged over about 0.1 eV.", "Our list of phases has no other structure of this formula, so none was compared."], "values": {"formation_energy_eV_per_atom": -0.674, "energy_above_hull_meV_per_atom": 28, "cohesive_energy_eV_per_atom": 6.05, "band_gap_eV": 0.0, "states_at_fermi_level_per_eV_per_atom": 0.57, "unenhanced_sommerfeld_coefficient_mJ_per_K2_per_mol_of_atoms": 1.35, "density_g_per_cm3": 12.97, "volume_Å3_per_atom": 15.88, "magnetic_order": "none", "formation_energy_with_spin_orbit_eV_per_atom": -0.671, "band_gap_with_spin_orbit_eV": 0.0, "states_at_fermi_level_with_spin_orbit_per_eV_per_atom": 0.6, "dimensions_of_bonding": 3, "is_polar": false, "nearest_neighbours_Å": {"Hf–Ru": 2.74, "Mg–Ir": 2.74, "Mg–Ru": 2.74}, "neighbours": {"Mg": "4 Ru at 2.74 Å, 4 Ir at 2.74 Å and 6 Hf at 3.17 Å", "Hf": "4 Ru at 2.74 Å, 4 Ir at 2.74 Å and 6 Mg at 3.17 Å", "Ru": "4 Hf at 2.74 Å, 4 Mg at 2.74 Å and 6 Ir at 3.17 Å", "Ir": "4 Mg at 2.74 Å, 4 Hf at 2.74 Å and 6 Ru at 3.17 Å"}, "lowest_mixture_of_other_formulas": [{"formula": "MgHfIr2", "space_group": "Fm-3m", "share_of_atoms": 0.5, "formation_energy_eV_per_atom": -0.908, "structure_is_from": "the Materials Project"}, {"formula": "MgHf5Ru6", "space_group": "Immm", "share_of_atoms": 0.3, "formation_energy_eV_per_atom": -0.749, "structure_is_by_analogy": true}, {"formula": "Mg3Ru2", "space_group": "P4_132", "share_of_atoms": 0.167, "formation_energy_eV_per_atom": -0.138, "structure_is_from": "the Materials Project"}, {"formula": "Ru", "share_of_atoms": 0.033}], "energy_above_that_mixture_meV_per_atom": 28}, "structure": {"cell": {"a": 6.334}, "sites": [["Mg", "4a", 0, 0, 0], ["Hf", "4b", 0.5, 0.5, 0.5], ["Ru", "4c", 0.25, 0.25, 0.25], ["Ir", "4d", 0.75, 0.75, 0.75]], "relaxed_in": "r²SCAN", "before_relaxation": {"source": "a calculated one from the Alexandria database", "space_group": "F-43m", "cell": {"a": 6.371}, "sites": [["Mg", "4a", 0, 0, 0], ["Hf", "4b", 0.5, 0.5, 0.5], ["Ru", "4c", 0.25, 0.25, 0.25], ["Ir", "4d", 0.75, 0.75, 0.75]]}}, "notes_on_the_results": {"notes": ["The formation energy is relative to hcp Mg, hcp Hf, hcp Ru and fcc Ir.", "The relaxed crystal is itself among the listed phases, one from Alexandria.", "No lower state came from starting with parallel or opposed spins."]}, "run_times": {"relaxation_and_ground_state": ["The learned potential PET-MAD, first guess at the structure, which DFT may not use (4 atoms): 15 s on 4 vCPUs (AMD EPYC).", "r²SCAN single point, 7 runs: from 6 s (4 atoms, 5×5×5 k-mesh, spin-polarised) to 17 s (8 atoms, 256 k-points, spin-polarised, light settings) on 4 vCPUs (AMD EPYC), summing to 68 s.", "r²SCAN relaxation, 2 runs (4 atoms): 11 s (9×9×9 k-mesh, 5 steps) and 18 s (15×15×15 k-mesh, 3 steps) on 4 vCPUs (AMD EPYC).", "r²SCAN single point with band energies (4 atoms, 9×9×9 k-mesh, bands at 132 k-points): 12 s on 4 vCPUs (AMD EPYC).", "r²SCAN single point with density of states (4 atoms, 13×13×13 k-mesh): 14 s on 4 vCPUs (AMD EPYC).", "r²SCAN+SOC single point with density of states (4 atoms, 13×13×13 k-mesh): 12 s on 16 vCPUs (AMD EPYC).", "Together these used 12 vCPU-minutes."]}}